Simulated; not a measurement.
{"formula": "C16H13BrN2O3", "space_group": "Cc", "property": "spin–orbit splittings at the band edges", "method": {"name": "r²SCAN with spin–orbit coupling", "program": "dft", "known_error": "In our tests on 11 semiconductors with no atom heavier than tellurium, r²SCAN's split-off energies were typically 5% under the measured ones (in Carrier and Wei, arXiv:cond-mat/0403409), while its gaps are usually too narrow, and its spin splittings have had only one test against measurement (Sakano et al., arXiv:1205.3005)."}, "notes": ["The bands, and so the gap, were made self-consistent with spin–orbit coupling, with no atom moved.", "Coordinates of k are in the reciprocal axes of the conventional cell.", "The remaining notes are on the crystal's structure and ground state.", "In a crystal of molecules, the gap in r²SCAN+rVV10 was typically 35 to 45% narrower than by G₀W₀ in our tests."], "structure": {"cell": {"a": 24.923, "b": 4.609, "c": 12.3, "beta": 99.04}, "sites": [["C", "4a", 0, -0.0078, 0], ["C", "4a", 0.004, 0.0803, 0.3059], ["C", "4a", 0.0429, 0.1899, 0.004], ["C", "4a", 0.0464, 0.1163, 0.8072], ["C", "4a", 0.0642, 0.2494, 0.9071], ["C", "4a", 0.0737, 0.3624, 0.0875], ["C", "4a", 0.1095, 0.4843, 0.5369], ["C", "4a", 0.148, 0.2644, 0.5847], ["C", "4a", 0.2367, 0.228, -0.0063], ["C", "4a", 0.2754, 0.4516, 0.0372], ["C", "4a", 0.2809, 0.4579, 0.6473], ["C", "4a", 0.3087, 0.4222, 0.4686], ["C", "4a", 0.3189, 0.2499, 0.6873], ["C", "4a", 0.3482, 0.2199, 0.5088], ["C", "4a", 0.353, 0.1379, 0.6184], ["C", "4a", 0.4809, 0.3604, 0.9004], ["H", "4a", 0.0655, 0.159, 0.7356], ["H", "4a", 0.0703, 0.3753, 0.1737], ["H", "4a", 0.1723, 0.1734, 0.4324], ["H", "4a", 0.1717, 0.4408, 0.2699], ["H", "4a", 0.1801, 0.1119, 0.2499], ["H", "4a", 0.2333, 0.1726, 0.9065], ["H", "4a", 0.2548, 0.4477, 0.2006], ["H", "4a", 0.3038, 0.4833, 0.3826], ["H", "4a", 0.3228, 0.1753, 0.7717], ["H", "4a", 0.3749, 0.1303, 0.4558], ["H", "4a", 0.448, 0.2046, 0.895], ["H", "4a", 0.4824, 0.4406, 0.0727], ["H", "4a", 0.4884, 0.3053, 0.7306], ["O", "4a", 0.1046, 0.4508, 0.9269], ["O", "4a", 0.1544, 0.2222, 0.6859], ["O", "4a", 0.188, 0.2658, 0.3051], ["N", "4a", 0.1739, 0.1116, 0.5147], ["N", "4a", 0.2088, 0.0985, 0.0587], ["Br", "4a", 0.4077, 0.129, 0.1783]], "relaxed_in": "r²SCAN+rVV10", "starting_structure": "a measured one from the Crystallography Open Database"}, "values": {"r²SCAN_gap_without_the_coupling_eV": 2.53, "r²SCAN_gap_with_the_coupling_eV": 2.52, "valence_top_at": "near k = (0.11, 0.39, −0.08)", "conduction_bottom_at": "zone-boundary point k = (1, 0, 0)", "valence_spin_splitting_meV": 3, "conduction_spin_splitting_meV": 0, "conduction_spin_splitting_coefficient_α_eV_Å": "under 0.05"}, "ground_state": {"method": "r²SCAN+rVV10", "program": "dft", "energy_above_hull_meV_per_atom": 275, "magnetic_order": "none"}, "notes_on_the_results": {"notes": ["Without the coupling, neither edge is a threefold level that lies clear of the other bands, so no split-off energy is given.", "Spins at the valence edge: the band's two branches lie 3.2 meV apart. The edge lies 0.190 Å⁻¹ from the zone-boundary point k = (0.5, 0.5, 0), where time reversal makes them meet, and 22 meV higher than the band there. That is more than the splitting, so the edge has been moved by something else, and no linear coefficient describes it.", "Spins at the conduction edge: the band's two branches lie within 1 meV of each other. Near the zone-boundary point k = (1, 0, 0) they have no splitting that is linear in k, or one with a coefficient under 0.05 eV Å."]}, "run_times": {"this_property": ["r²SCAN single point, 2 runs (70 atoms): 14 s (15 k-points) and 56 s (60 k-points) on 16 vCPUs (Intel Xeon).", "r²SCAN single point with band energies, 4 runs (70 atoms, 15 k-points): from 22 s (bands at 11 k-points) to 53 s (bands at 41 k-points) on 16 vCPUs, summing to 2.4 min.", "r²SCAN+SOC single point with band energies (70 atoms, 15 k-points, with a search for the band edges over many further k-points): 4.2 min on 16 vCPUs (Intel Xeon).", "Together these used 2.1 vCPU-hours."]}}